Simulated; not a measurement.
{"series": "added O (2 for each (1×1) cell), on bare fcc (100) faces of the class: metal", "what_changes": "the material, and with it the slab's cell and thickness", "about": "These values are gathered from the members' own records, and the series may have further members that aren't given here. A pair of members is compared in the methods that have both. The methods disagree on it if two put it in opposite orders, each by more than any stated margin, and it's otherwise too close to tell if one is within that margin. Signs are counted likewise. A percentage is null where the mean size is within the margin. Agreement between methods doesn't show that they're right.", "quantities": [{"quantity": "the mean energy of 1/2 O₂(g) → O(surface), in eV", "methods_and_checks": ["r²SCAN+rVV10, on the lowest structures that a search on learned potentials and DFT's relaxations found. A mean or a change counts from the starting surface. RPBE and rev-vdW-DF2 are single points on the r²SCAN+rVV10 structures and lattice, and of those only rev-vdW-DF2 has dispersion. The cell keeps the untreated lattice, so a modified layer can be strained. Energies have no zero-point, thermal or spin–orbit terms, and none is a barrier. Against measurements, r²SCAN+rVV10 overbound atoms on metals by a mean 12% of their bonds (28% for halogens), where RPBE erred by 5%, and its shifts of levels were off by 38%. Both missed our marks."], "members": [{"member": "bare Ag(100), at 24.1 per nm²", "note": "Back bonds broken in the cell: 116. Added atoms that lie beneath a neighbour: 28. Atoms other than H, N, O, S and halogens that lie over 1.2 Å from the starting places that they best match: 40 Ag (up to 3.3 Å; 32 lifted by over 1.5 Å, and at most 2.9). With so many moved, another matching of the atoms could give far fewer broken and new bonds. New bonds among the surface's own atoms: 36 Ag–Ag. The added atoms have parted a group of 48 of its own atoms from the rest, so which atom came from where is unsure. Its own record lists a doubt.", "r²SCAN+rVV10": -0.49, "RPBE": -0.03, "rev-vdW-DF2": -0.39}, {"member": "bare Al(100), at 25.1 per nm²", "note": "Back bonds broken in the cell: 68. Added atoms that lie beneath a neighbour: 16. Atoms other than H, N, O, S and halogens that lie over 1.2 Å from the starting places that they best match: 24 Al (up to 2.3 Å). With so many moved, another matching of the atoms could give far fewer broken and new bonds. New bonds among the surface's own atoms: 8 Al–Al.", "r²SCAN+rVV10": -5.24, "RPBE": -4.38, "rev-vdW-DF2": -5.02}, {"member": "bare Au(100), at 23.8 per nm²", "note": "Back bonds broken in the cell: 84. Added atoms that lie beneath a neighbour: 16. Atoms other than H, N, O, S and halogens that lie over 1.2 Å from the starting places that they best match: 20 Au (up to 3.4 Å; 12 lifted by over 1.5 Å, and at most 2.7). With so many moved, another matching of the atoms could give far fewer broken and new bonds. New bonds among the surface's own atoms: 4 Au–Au. The added atoms have parted a group of 12 of its own atoms from the rest, so which atom came from where is unsure. Its own record lists a doubt.", "r²SCAN+rVV10": -0.34, "RPBE": 0.07, "rev-vdW-DF2": -0.33}, {"member": "bare Ir(100), at 27.2 per nm²", "note": "Back bonds broken in the cell: 68. Added atoms that lie beneath a neighbour: 16. Atoms other than H, N, O, S and halogens that lie over 1.2 Å from the starting places that they best match: 12 Ir (up to 3.9 Å; 12 lifted by over 1.5 Å, and at most 2.8). With so many moved, another matching of the atoms could give far fewer broken and new bonds.", "r²SCAN+rVV10": -1.37, "RPBE": -0.86, "rev-vdW-DF2": -1.33}, {"member": "bare Pd(100), at 26.4 per nm²", "note": "Back bonds broken in the cell: 128. Added atoms that lie beneath a neighbour: 16. Atoms other than H, N, O, S and halogens that lie over 1.2 Å from the starting places that they best match: 24 Pd (up to 2.7 Å; 8 lifted by over 1.5 Å, and at most 2.4). With so many moved, another matching of the atoms could give far fewer broken and new bonds. New bonds among the surface's own atoms: 16 Pd–Pd. The added atoms have parted a group of 8 of its own atoms from the rest, so which atom came from where is unsure. Its own record lists a doubt.", "r²SCAN+rVV10": -1.06, "RPBE": -0.45, "rev-vdW-DF2": -0.96}, {"member": "bare Rh(100), at 27.9 per nm²", "note": "Back bonds broken in the cell: 68. Added atoms that lie beneath a neighbour: 16. Atoms other than H, N, O, S and halogens that lie over 1.2 Å from the starting places that they best match: 20 Rh (up to 2.0 Å). With so many moved, another matching of the atoms could give far fewer broken and new bonds. New bonds among the surface's own atoms: 20 Rh–Rh. The added atoms have parted a group of 16 of its own atoms from the rest, so which atom came from where is unsure. Its own record lists a doubt.", "r²SCAN+rVV10": -1.59, "RPBE": -0.89, "rev-vdW-DF2": -1.43}], "agreement": {"margin": 0.03, "all methods": {"on_each_member's_sign": {"agree": 4, "disagree": 1, "too_close_to_tell": 1}, "on_each_pair's_order": {"agree": 14, "disagree": 0, "too_close_to_tell": 1}}, "RPBE against r²SCAN+rVV10": {"on_each_member's_sign": {"agree": 4, "disagree": 1, "too_close_to_tell": 1}, "on_each_pair's_order": {"agree": 14, "disagree": 0, "too_close_to_tell": 1}, "mean_difference": 0.592, "mean_absolute_difference_as_percent_of_the_mean_size": 35.2, "mean_absolute_difference_in_changes_between_members_as_percent_of_their_mean_size": 10.9}, "rev-vdW-DF2 against r²SCAN+rVV10": {"on_each_member's_sign": {"agree": 6, "disagree": 0}, "on_each_pair's_order": {"agree": 15, "disagree": 0}, "mean_difference": 0.105, "mean_absolute_difference_as_percent_of_the_mean_size": 6.2, "mean_absolute_difference_in_changes_between_members_as_percent_of_their_mean_size": 5.0}}}, {"quantity": "the change of the work function, in eV", "methods_and_checks": ["r²SCAN+rVV10, on the lowest structures that a search on learned potentials and DFT's relaxations found. A mean or a change counts from the starting surface. RPBE and rev-vdW-DF2 are single points on the r²SCAN+rVV10 structures and lattice, and of those only rev-vdW-DF2 has dispersion. The cell keeps the untreated lattice, so a modified layer can be strained. Energies have no zero-point, thermal or spin–orbit terms, and none is a barrier. Against measurements, r²SCAN+rVV10 overbound atoms on metals by a mean 12% of their bonds (28% for halogens), where RPBE erred by 5%, and its shifts of levels were off by 38%. Both missed our marks. A rebuilt layer's shift of levels depends on the structure that its search ended in, which all the methods share. In 76 such layers a second search moved it by a mean 22% (0.24 eV) in r²SCAN+rVV10, and by up to 2 eV, with a change of sign. It moved 78 plain overlayers' shifts by a mean 4%, and seven of those by 0.05 to 0.5 eV."], "members": [{"member": "bare Ag(100), at 24.1 per nm²", "note": "Its own record lists a doubt.", "r²SCAN+rVV10": 1.27, "RPBE": 1.12, "rev-vdW-DF2": 1.09}, {"member": "bare Al(100), at 25.1 per nm²", "r²SCAN+rVV10": -1.09, "RPBE": -1.01, "rev-vdW-DF2": -0.83}, {"member": "bare Au(100), at 23.8 per nm²", "note": "Its own record lists a doubt.", "r²SCAN+rVV10": 0.45, "RPBE": 0.42, "rev-vdW-DF2": 0.39}, {"member": "bare Ir(100), at 27.2 per nm²", "r²SCAN+rVV10": 0.02, "RPBE": 0.0, "rev-vdW-DF2": 0.0}, {"member": "bare Pd(100), at 26.4 per nm²", "note": "Its own record lists a doubt.", "r²SCAN+rVV10": 1.51, "RPBE": 1.29, "rev-vdW-DF2": 1.25}, {"member": "bare Rh(100), at 27.9 per nm²", "note": "Its own record lists a doubt.", "r²SCAN+rVV10": 2.09, "RPBE": 1.81, "rev-vdW-DF2": 1.77}], "agreement": {"margin": 0.03, "all methods": {"on_each_member's_sign": {"agree": 5, "disagree": 0, "too_close_to_tell": 1}, "on_each_pair's_order": {"agree": 15, "disagree": 0}}, "RPBE against r²SCAN+rVV10": {"on_each_member's_sign": {"agree": 5, "disagree": 0, "too_close_to_tell": 1}, "on_each_pair's_order": {"agree": 15, "disagree": 0}, "mean_difference": -0.103, "mean_absolute_difference_as_percent_of_the_mean_size": 12.1, "mean_absolute_difference_in_changes_between_members_as_percent_of_their_mean_size": 11.9}, "rev-vdW-DF2 against r²SCAN+rVV10": {"on_each_member's_sign": {"agree": 5, "disagree": 0, "too_close_to_tell": 1}, "on_each_pair's_order": {"agree": 15, "disagree": 0}, "mean_difference": -0.0967, "mean_absolute_difference_as_percent_of_the_mean_size": 17.1, "mean_absolute_difference_in_changes_between_members_as_percent_of_their_mean_size": 17.6}}}]}